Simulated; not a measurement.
{"step": "SiFI* → SiF* + I*", "face": "δ-Ni₂Si(100)", "about": "Part of a network of reactions for the thermal atomic layer deposition of Ni2Si on itself. The slab was cut from the crystal at rev-vdW-DF2's lattice (a = 5.016, b = 3.715, c = 7.040 Å), and is 6.9 Å thick, with its lowest 44% of atoms held and Ni outermost. In rev-vdW-DF2 it had the lowest surface energy, by only 1 to 3%, of 57 endings of 9 low-index faces that aren't polar, each in its smallest cell, at chemical potentials midway between those of the film's equilibria with its two neighbouring solids. In rev-vdW-DF2's tests of this slab with Cl, CO and an adatom, a finer k-mesh than the energies' moved an energy of adsorption by up to 0.007 eV (0.5%), a wider cell (where the site was the same) by 0.009 eV (0.7%), and more held layers by 0.07 eV (5.0%), where the percentages are of those energies' mean size. The film is taken to be this form of the crystal, though it may grow in another, or be amorphous.", "method": "Plane-wave PAW DFT in our DFT code. rev-vdW-DF2 made the structures and vibrations, from starts that learned potentials proposed, and r²SCAN+rVV10, optB88-vdW and RPBE are single points on those structures. optB88-vdW is close kin to rev-vdW-DF2, so their agreement shows little, and RPBE has no dispersion, so it binds large fragments too weakly. A star marks what is adsorbed. Each fragment is alone in its cell on a clean face, where a film that grows is crowded and rough. Energies are electronic, with no zero-point energy unless they say so. The slab is Ni48Si24, with its lowest 32 atoms held, in a cell of 1.05 nm² by 22.5 Å, with a dipole correction. Its k-mesh is 2×2 shifted for structures and 3×3 for energies, which are extrapolated from a Gaussian smearing of 0.2 eV. Each energy had a search for lower electronic states. rev-vdW-DF2's also tested for a magnet, and the other methods have spin only where it found one. Wavenumbers are with the slab held still, so by the reduced mass the stretch of a bond to one of its atoms is too low, by up to about half where that atom is much the lighter. Reactants and products are each at their lowest found, and apart, from runs that aren't among those timed here. Atoms count as bonded within 1.22 times the sum of their covalent radii plus 0.1 Å, and hollows of different stacking aren't told apart.", "search": "The learned potential PET-MAD began 18 scans and 40 guesses with the bonds half made, and refined the lowest, which it also tried at 24 other places. Another learned potential climbed from 32 copies of the lowest tops. DFT tried 2 of the lowest paths, and a lower one may exist. Moves between sites and conformers are taken to be faster than the step. One calculator jumped between all these structures, which is the likely cause of any warning on its trajectory's energy.", "known_errors": ["Against 15 barriers of small molecules on Ru, Rh, Ir and NiAl, derived from measurements (three are those of functionals that match molecular beams, one of them RPBE), the mean absolute error was 0.41 eV (46% of the mean size) in rev-vdW-DF2, 0.50 (55%) in r²SCAN+rVV10, 0.35 (39%) in optB88-vdW and 0.16 (18%) in RPBE. On average rev-vdW-DF2 put the 7 from the gas 0.56 eV (77%) too low, the 5 splittings on the surface 0.29 eV (31%) too low and the 3 recombinations 0.28 eV (22%) too high. In rev-vdW-DF2, 29 differences between them of over 0.2 eV (0.87 on average) were 58% off, and 86% had the right sign. So rev-vdW-DF2 missed our pass mark (0.2 eV and 25%, with differences under 50% off and 85% right in sign). RPBE met it. Trends between faces are barely tested. No measured case had a halogen, a precursor or a large ligand, or was on Mo or a silicide.", "A random 162 steps were searched again on PET-MAD alone, about three times as hard and from another seed. In rev-vdW-DF2 its top was over 0.1 eV lower (about 14% of a typical barrier) in 24, and that much higher in 11. Only 10 of the lower ones were converged saddles that lead to the products, and those were at most 0.5 eV lower.", "As a test of the program alone, VASP made r²SCAN+rVV10 single points on the same structures for 1099 steps of smaller fragments without spin. Its barriers differed from our DFT code's by a mean 0.004 eV (0.6% of their mean size), and by at most 0.03."], "outcome": "The top is a saddle that was converged on DFT's forces, with a negative curvature along its mode. DFT relaxations from its two sides gave the structures before and after it. Those could stop at 0.05 eV/Å, so either may be a shelf and no true minimum. The saddle's mode hardly changes the reacting Si–I distance, so it's mainly another motion, such as a turn, a slide or an approach to the slab.", "top_above_the_reactants_eV": {"rev-vdW-DF2": 0.25, "r²SCAN+rVV10": 0.25, "optB88-vdW": 0.27, "RPBE": 0.27, "range": "0.02 eV, 8% of their mean size (0.02 eV without RPBE)"}, "rates": {"about": "By transition-state theory, at kT/h over the highest in free energy of the top and the two sides, with no tunnelling, diffusion or count of equivalent paths. Where two fragments meet, a constant is per site, and is to be multiplied by both coverages. The adsorbate's atoms vibrate harmonically on a rigid slab, with imaginary modes and those under 50 cm⁻¹ raised to that, which understates the entropy of what is loosely bound.", "°C": [200, 300, 400], "forward": {"rev-vdW-DF2_zero_point_change_to_the_top_eV": 0.0, "rev-vdW-DF2_prefactor_over_the_top_at_300_°C_per_s": "2.0e+12", "log10_rate_constant_per_s": {"rev-vdW-DF2": [9.6, 10.1, 10.4], "r²SCAN+rVV10": [9.7, 10.1, 10.5], "optB88-vdW": [9.5, 10.0, 10.3], "RPBE": [9.5, 10.0, 10.3], "range": [0.2, 0.1, 0.2], "range_without_RPBE": [0.2, 0.1, 0.2]}}, "backward": {"rev-vdW-DF2_zero_point_change_to_the_top_eV": 0.0, "rev-vdW-DF2_prefactor_over_the_top_at_300_°C_per_s": "2.3e+12", "log10_rate_constant_per_s": {"rev-vdW-DF2": [7.3, 8.2, 8.8], "r²SCAN+rVV10": [8.7, 9.3, 9.8], "optB88-vdW": [6.8, 7.7, 8.4], "RPBE": [5.3, 6.5, 7.4], "range": [3.4, 2.8, 2.4], "range_without_RPBE": [1.9, 1.6, 1.4]}}}, "in_rev-vdW-DF2": {"apart": {"SiFI*": "Si to 3 Ni and 1 Si; I to 2 Ni", "SiF*": "Si to 4 Ni and 1 Si", "I*": "I to 2 Ni"}, "along_the_path": {"before": {"eV_against_the_top_on_the_structures_mesh": -0.25, "parting_Si2–I3_Å": 2.99, "bonded": "Si to 3 Ni and 1 Si; I to 2 Ni"}, "top": {"eV_against_the_top_on_the_structures_mesh": 0.0, "parting_Si2–I3_Å": 3.8, "bonded": "Si to 3 Ni and 1 Si; I to 2 Ni and 1 Si"}, "after": {"eV_against_the_top_on_the_structures_mesh": -0.37, "parting_Si2–I3_Å": 3.85, "bonded": "Si to 3 Ni and 1 Si; I to 2 Ni"}}, "at_the_top": {"bonds_to_the_slab_Å": {"Si2–Ni(s)": [2.18, 2.21, 2.46], "Si2–Si(s)": [2.82], "I3–Ni(s)": [2.53, 2.93], "I3–Si(s)": [3.03]}, "own_bonds_Å": {"F1–Si2": 1.61}, "bader_charge_e": 0.17, "bader_charges_e": {"F1": -0.86, "Si2": 1.25, "I3": -0.22}, "work_function_eV": {"clean": 4.95, "with_it": 5.12}, "d_band_centre_of_the_bonded_atoms_when_clean_eV": -1.55, "largest_move_of_a_slab_atom_Å": 0.48, "wavenumbers_cm-1": "38i 49 57 115 129 167 219 316 822", "structure_Å": "F1 0.00 0.00 2.33; Si2 0.76 0.71 1.09; I3 -0.28 4.28 1.87; Ni(s) 0.52 0.60 -1.36; Si(s) 2.13 2.25 -0.84; Ni(s) -0.15 2.47 0.11; Ni(s) 2.54 0.03 0.02; Si(s) -0.61 4.80 -1.10; Ni(s) 1.54 4.42 -0.41"}}, "run_times": ["a search for a fragment's poses with the learned potential PET-MAD (75 atoms): 436 s on 16 vCPUs (AMD EPYC).", "a search for a step's saddles with the learned potential PET-MAD (75 atoms): 736 s on 16 vCPUs (AMD EPYC).", "rev-vdW-DF2 search for a saddle and its ends in our DFT code, with the learned potential PET-MAD choosing the steps, 2 runs (75 atoms): 237 to 701 s each on 16 vCPUs (AMD EPYC, Intel Xeon).", "rev-vdW-DF2 relaxation of a slab in our DFT code (72 atoms): 23 s on 16 vCPUs (AMD EPYC).", "rev-vdW-DF2 single point on a slab in our DFT code, with a search for lower electronic states, 3 runs (72 to 75 atoms): 21 to 580 s each on 16 vCPUs (AMD EPYC, Intel Xeon).", "r²SCAN+rVV10 single point on a slab in our DFT code, with a search for lower electronic states, 2 runs (72 to 75 atoms): 89 to 286 s each on 16 vCPUs (AMD EPYC, Intel Xeon).", "optB88-vdW single point on a slab in our DFT code, with a search for lower electronic states, 2 runs (72 to 75 atoms): 32 to 83 s each on 16 vCPUs (AMD EPYC, Intel Xeon).", "RPBE single point on a slab in our DFT code, with a search for lower electronic states, 2 runs (72 to 75 atoms): 26 to 30 s each on 16 vCPUs (AMD EPYC).", "searches for saddles and their ends with a learned potential, and not DFT (75 atoms): 11 s on one shared H100.", "rev-vdW-DF2 force constants of an adsorbate by finite differences in our DFT code (75 atoms): 207 s on 16 vCPUs (AMD EPYC)."]}